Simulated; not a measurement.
{"formula": "Li8CeO6", "space_group": "R-3", "property": "spin–orbit splittings at the band edges", "method": {"name": "r²SCAN with spin–orbit coupling", "program": "dft", "known_error": "In our tests on 11 semiconductors with no atom heavier than tellurium, r²SCAN's split-off energies were typically 5% under the measured ones (in Carrier and Wei, arXiv:cond-mat/0403409), while its gaps are usually too narrow, and its spin splittings have had only one test against measurement (Sakano et al., arXiv:1205.3005)."}, "notes": ["The bands, and so the gap, were made self-consistent with spin–orbit coupling, with no atom moved.", "The crystal has an inversion, which with time reversal keeps every level twofold, so no band's spins are split.", "Coordinates of k are in the reciprocal axes of the conventional cell.", "The remaining notes are on the crystal's structure and ground state.", "The gap in r²SCAN is typically 20 to 30% too narrow, by our tests."], "values": {"r²SCAN_gap_without_the_coupling_eV": 2.84, "r²SCAN_gap_with_the_coupling_eV": 2.77, "valence_top_at": "zone-boundary point k = (0.5, 0, 0.5)", "conduction_bottom_at": "near k = (0.33, 0.33, 0.38)", "valence_spin_splitting_meV": 0, "valence_spin_splitting_coefficient_α_eV_Å": 0, "conduction_spin_splitting_meV": 0, "conduction_spin_splitting_coefficient_α_eV_Å": 0}, "structure": {"cell": {"a": 5.584, "c": 16.079}, "sites": [["Li", "6c", 0, 0, 0.3573], ["Li", "18f", 0.0195, 0.3109, 0.2093], ["Ce", "3a", 0, 0, 0], ["O", "18f", 0.0059, 0.3562, 0.7526]], "relaxed_in": "r²SCAN", "starting_structure": "a calculated one from the Materials Project"}, "ground_state": {"method": "r²SCAN", "program": "dft", "energy_above_hull_meV_per_atom": 16, "magnetic_order": "none"}, "notes_on_the_results": {"notes": ["Without the coupling, neither edge is a threefold level that lies clear of the other bands, so no split-off energy is given."]}, "run_times": {"this_property": ["r²SCAN+SOC single point with band energies (15 atoms, 4×4×4 k-mesh, with a search for the band edges over many further k-points): 40 s on 16 vCPUs (AMD EPYC)."]}}